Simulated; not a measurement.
{"material": "amorphous Ta₈₀Hf₁₄Al₆ oxide", "nominal_atomic_percent": {"Al": 1.78, "Hf": 4.15, "O": 70.33, "Ta": 23.74}, "how_its_cells_were_made": "The learned potential PET-MAD-S 1.6 cooled 6 melts of about 100 atoms (starting temperature 4100 to 4400 K) at 91 to 96 K/ps, with its pressure corrected to DFT's, to 45% of their starting temperature, and then to 300 K in a few ps. VASP, in r²SCAN+rVV10 without spin, then relaxed each glass's atoms and volume at 0 K. Springs kept the hot anions from pairing. So fast a quench leaves more disorder than a real glass has, and the composition may really crystallise or unmix.", "cell": "Number 1 of 6. One cell's values scatter about the glass's.", "atoms_in_the_cell": {"Al": 2, "Hf": 4, "O": 71, "Ta": 24}, "structure": {"method": "A learned potential's quench, last relaxed in r²SCAN+rVV10 by our DFT code.", "cubic_cell_side_angstrom": 11.28, "positions_angstrom": {"Al": [[5.94, 3.44, 6.44], [3.31, 9.82, 0.6]], "Hf": [[10.06, 10.34, 2.84], [10.61, 8.51, 5.19], [0.14, 0.62, 5.51], [2.79, 2.09, 10.81]], "O": [[2.31, 11.19, 11.18], [6.39, 0.54, 2.95], [9.17, 4.49, 4.44], [7.27, 10.38, 5.69], [2.54, 8.25, 0.87], [9.64, 1.06, 3.03], [0.54, 1.81, 10.94], [0.2, 9.89, 9.61], [6.36, 4.19, 4.91], [4.53, 1.0, 10.13], [0.08, 7.08, 6.31], [3.44, 8.09, 6.69], [5.76, 9.01, 3.67], [6.46, 4.77, 10.7], [2.26, 2.04, 1.63], [8.72, 0.76, 7.85], [11.23, 0.04, 7.39], [6.09, 4.91, 2.12], [7.71, 6.69, 9.17], [8.35, 3.15, 9.36], [6.05, 7.94, 6.01], [0.33, 8.76, 3.37], [2.1, 3.92, 10.32], [4.33, 3.15, 0.39], [8.01, 2.88, 2.97], [4.99, 10.47, 1.11], [0.54, 5.71, 8.78], [8.46, 4.62, 7.38], [3.76, 9.87, 4.8], [5.15, 0.69, 6.87], [1.49, 5.09, 5.12], [5.39, 8.19, 8.48], [6.85, 0.86, 0.21], [8.51, 10.64, 1.65], [11.26, 10.26, 1.24], [8.81, 8.09, 6.03], [9.72, 1.93, 5.64], [10.38, 4.44, 10.95], [0.49, 2.37, 4.27], [10.1, 10.51, 4.93], [0.44, 6.22, 2.68], [3.48, 5.63, 1.86], [4.27, 6.03, 5.02], [1.09, 0.08, 3.62], [2.13, 1.18, 5.86], [10.83, 3.6, 2.29], [2.79, 7.78, 3.66], [8.91, 5.57, 1.98], [1.09, 9.65, 5.66], [1.05, 6.13, 0.33], [3.09, 3.48, 3.96], [2.56, 1.89, 8.73], [3.9, 0.92, 3.73], [10.79, 3.99, 6.67], [4.19, 3.02, 6.41], [6.52, 10.65, 8.72], [8.98, 2.2, 0.62], [8.82, 9.28, 8.41], [9.88, 0.44, 10.24], [4.15, 9.58, 10.27], [3.08, 10.56, 7.89], [2.39, 7.62, 9.22], [7.23, 2.26, 6.7], [2.56, 5.02, 7.34], [5.89, 4.44, 7.92], [6.89, 9.11, 10.72], [10.6, 2.47, 8.61], [9.02, 8.73, 3.55], [7.3, 6.66, 4.02], [3.91, 5.85, 10.55], [3.04, 10.19, 2.37]], "Ta": [[7.9, 1.12, 1.83], [7.16, 8.48, 9.06], [5.73, 10.98, 10.57], [9.26, 2.92, 7.34], [4.42, 7.96, 5.15], [9.99, 10.74, 8.61], [7.31, 4.8, 9.0], [1.99, 5.74, 10.02], [10.06, 2.67, 10.46], [9.88, 2.88, 3.84], [10.6, 5.23, 1.47], [2.28, 1.89, 3.42], [4.88, 10.69, 3.09], [7.52, 8.39, 4.74], [1.96, 9.65, 3.98], [3.31, 1.09, 7.28], [0.66, 5.42, 6.89], [7.38, 4.82, 3.5], [0.43, 11.12, 11.0], [6.97, 0.3, 7.03], [4.91, 4.85, 0.56], [3.58, 8.81, 8.54], [3.23, 4.58, 5.55], [2.15, 6.87, 2.03]]}}, "density": {"method": "The volume that VASP's r²SCAN+rVV10 gave after the learned potential's quench.", "known_error": "It was 4% from the measured density (root mean square) in 45 oxide glasses and dense films.", "g_per_cm3": 7.23}, "thermal_conductivity": {"method": "Calculated by the harmonic theory of Allen and Feldman, in r²SCAN+rVV10 without spin, by our plane-wave PAW DFT code. That relaxed the cell's atoms again at its volume, to 0.003 eV/Å, and found its force constants by perturbation theory, at 500 eV and Γ. They were interpolated to 4×4×4 wavevectors, with the long-ranged forces of the Born charges. A mode's diffusivity sums its couplings to the others by the heat flux, and we gave that sum's delta function a Gaussian's standard deviation of 1.1 meV, which is four spacings of the lower half of the modes. The modes have Bose–Einstein statistics, and the structure is frozen at every temperature. Anharmonicity, the long free paths of sound waves, any electrons' heat and a film's interfaces are left out.", "known_error": "It usually reads low, and it failed its check on films. For about 55 bulk oxide glasses at room temperature, it gave a median 0.8 of the measured value, and 0.65 to 1.1 for eight in ten. About a quarter of those were measured as diffusivities, which we multiplied by our own heat capacities. For 19 oxide and nitride films the median was 0.8 too, but that range was 0.5 to 1.6, and it predicted the changes between one laboratory's films no better than assuming none. In–Zn and In–Ga–Zn oxides read 0.45 to 0.75, and no oxide of Hf or Zr could be checked. Other temperatures are nearly unchecked, and the cold values can be much lower still, as Si₃N₄'s was at 100 K.", "at_300_k_w_per_m_k": 0.64, "along_x_y_and_z_at_300_k_w_per_m_k": [0.682, 0.623, 0.614], "by_temperature_w_per_m_k": {"100 K": 0.337, "150 K": 0.447, "200 K": 0.529, "250 K": 0.592, "300 K": 0.64, "400 K": 0.704, "500 K": 0.743, "600 K": 0.768}}, "dielectric_response": {"method": "Perturbation theory in r²SCAN+rVV10 by our DFT code, on a shifted 2×2×2 mesh, with the ions' part from the harmonic modes at Γ. One soft mode can dominate that part in a cell.", "known_error": "These weren't themselves checked against measurements. In 356 oxide cells both constants were a median 2% above those of a method in VASP, whose static constant erred by about 25% against measured oxides. That one was 1.6 to 1.8 times too high for five of nine films with much La or Zr, and only 0.4 to 0.6 of the four highest measured constants, those of Nb₂O₅, SrTa₂O₆, LaLuO₃ and a bismuth borate.", "electronic_dielectric_constant": 3.97, "static_dielectric_constant": 15.2, "mean_born_charges_e": {"Al": 3.26, "Hf": 5.32, "O": -2.36, "Ta": 5.83}}, "run_times": ["r²SCAN+rVV10 relaxation, perturbation theory with a field and Allen–Feldman sums in our DFT code (101 atoms): 652 s on 16 vCPUs (AMD EPYC)."]}